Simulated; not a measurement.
{"formula": "BaAuSF", "space_group": "Cmme", "property": "point defect", "of": {"defect": "O on F's site"}, "method": {"name": "r²SCAN supercell at one k-point, searched from several starting structures in PBEsol, corrected for its size, and set against HSE06's band edges", "program": "VASP 6.6.1, with our DFT code for the band edges and the permittivity, and pydefect 0.10.1 for the correction", "known_error": "Twenty-four acceptors' levels were 0.26 eV from measured ones on average, and mostly too deep; formation energies were 0.5 eV off for Schottky and Frenkel pairs, nearly all in halides, and a like calculation of neutral oxygen vacancies was 0.8 eV off."}, "notes": ["Charges from +1 to −1 were calculated, in a supercell of 48 atoms whose images lie 9.9 Å apart. There, at one mean-value k-point, away from Γ, VASP relaxed seven defect structures with PBEsol, and then, with r²SCAN, the best at each charge that the defect held. A relaxation stops, often at its first step in the second functional, once it is predicted to gain under 4 meV more in the first or 8 meV in the second, and that gain is counted. One that runs out of steps may have up to 50 meV left. The size correction (after Kumagai and Oba) uses a static permittivity of 10.0 to 11.9 by axis.", "Only the nearest neighbours are listed, so longer bonds may be left out.", "The remaining notes are on the crystal's structure and ground state.", "In our tests on compounds of Rh, Ir, Pd, Pt or Au with oxygen or a halogen, the gap in r²SCAN was typically 30 to 50% narrower than HSE06's, which may itself be too wide.", "With spin–orbit coupling a gap in r²SCAN is usually too narrow, so it needn't be nearer the real one than the gap without."], "values": {"host_band_gap_eV": 2.36, "stable_charges": [0, -1], "transition_levels": [{"charges": "0/-1", "above_valence_band_eV": 0.05, "below_conduction_band_eV": 2.31, "kind": "shallow acceptor"}], "formation_energy_with_fermi_level_at_valence_band_top_eV": {"0": 1.54, "-1": 1.59}, "formation_energy_with_fermi_level_in_mid_gap_eV": 0.42, "growth_for_these_energies": {"favours_the_defect": "most", "chemical_potentials_from_elements_at_0_K_eV": {"O": -2.46, "F": -4.26}, "in_equilibrium_with": ["elemental Au", "solid BaS from the Materials Project", "solid BaSO₄ from the Materials Project"]}}, "structure": {"cell": {"a": 6.247, "b": 6.217, "c": 9.185}, "sites": [["Ba", "4g", 0, 0.25, 0.3389], ["Au", "4e", 0.25, 0.25, 0], ["S", "4g", 0, 0.25, 0.8078], ["F", "4b", 0.25, 0, 0.5]], "relaxed_in": "r²SCAN", "starting_structure": "a guess, made by putting other elements into another crystal's structure, and relaxing or resizing it with learned potentials"}, "ground_state": {"method": "r²SCAN", "program": "our DFT code", "energy_above_hull_meV_per_atom": 0, "magnetic_order": "none"}, "notes_on_the_results": {"notes": ["Aligned by the mean electrostatic potential, HSE06's valence-band top lies 0.37 eV below r²SCAN's, and its conduction-band bottom 0.08 eV above r²SCAN's, whose gap is 1.91 eV with the supercell's settings. These values leave out spin–orbit coupling, which narrows the ground state's gap by 0.19 eV. Unless it is said below, a deep level stays put while those edges move, so its depth changes by that edge's shift.", "The level (0/−1) is shallow: no deeper state of its hole was found by a search that began in PBEsol, and a hydrogen-like model with a calculated band mass of 0.43 free-electron masses binds it by roughly 0.05 eV.", "At a charge of −1, it has 4 Ba at 2.51 Å and 4 F at 3.20 Å, where F had 4 Ba at 2.65 Å and 4 F at 3.12 Å.", "F₂ and O₂ are taken as no richer than at 1000 K and 1 bar, and all else is at 0 K. With the Fermi level less than 0.76 eV below the conduction-band bottom its energy is below zero, so it would form until it had pushed the Fermi level back."]}, "run_times": {"this_property": ["Our DFT code, HSE06 single point with band energies (8 atoms, 75 k-points, bands at 2 k-points): 29 s on 16 vCPUs (AMD EPYC).", "Our DFT code, r²SCAN single point with band energies (8 atoms, 128 k-points, bands at 4 k-points): 15 s on 4 vCPUs (Intel Xeon).", "Our DFT code, r²SCAN DFPT Γ-point phonons, permittivity and Born charges with their ground state (8 atoms, 72 k-points, further k-points of its own for the field's response): 55 s on 16 vCPUs (AMD EPYC).", "pydefect, finite-size charge corrections, 9 runs: 2 to 3 s each on 4 vCPUs, summing to 19 s.", "Its runs, timed or not, include those on the perfect crystal, and any on an element, but not those behind its hull of competing phases."]}}